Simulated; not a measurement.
{"formula": "Sc2InSi", "space_group": "P2_1/m", "property": "relaxed structure and formation energy", "method": {"name": "r²SCAN", "program": "dft", "known_error": "On alloys and other crystals with few anions or none in our tests, it missed measured formation enthalpies by 0.05 eV per atom and volumes by 1.5% on average. Its competing phases and elements may have used any of our builds. Put on one zero, their energies agreed within 0.13 meV per atom in nine of ten, but about one magnetic run in fifty ended in another state."}, "notes": ["The hull is built from a list of measured and predicted phases of these elements, in the same method. Most of those were relaxed by a learned potential and then loosely by DFT, which in a few left the potential's cell as it was.", "In our tests the cohesive energies of 22 transition metals missed by 0.4 eV per atom on average, and a compound carries its elements' errors in proportion.", "The states at the Fermi level are averaged over about 0.1 eV.", "A label such as Sc1 counts that element's sites, in the structure's order.", "The formation energy is relative to hcp Sc (ferromagnetic in r²SCAN, unlike the real metal; the moments lower that metal by about 40 meV per Sc atom), tetragonal In and diamond Si.", "Our list of phases has no other structure of this formula, so none was compared."], "values": {"formation_energy_eV_per_atom": -0.607, "energy_above_hull_meV_per_atom": 106, "cohesive_energy_eV_per_atom": 4.39, "band_gap_eV": 0.0, "states_at_fermi_level_per_eV_per_atom": 0.65, "unenhanced_sommerfeld_coefficient_mJ_per_K2_per_mol_of_atoms": 1.54, "density_g_per_cm3": 4.56, "volume_Å3_per_atom": 21.19, "magnetic_order": "none", "dimensions_of_bonding": 3, "is_polar": false, "nearest_neighbours_Å": {"In–Si": 2.7, "Sc–Si": 2.79}, "neighbours": {"Sc1": "3 Si (2 at 2.79 and 1 at 3.17 Å), 4 In (1 at 2.91, 2 at 3.00 and 1 at 3.05 Å) and 4 Sc (2 at 3.32 and 2 at 3.64 Å)", "Sc2": "4 Si (2 at 2.80, 1 at 2.83 and 1 at 3.28 Å), 3 In (2 at 3.00 and 1 at 3.13 Å) and 6 Sc (2 at 3.51, 2 at 3.60 and 2 at 3.64 Å)", "In": "2 Si at 2.70 Å and 7 Sc at 2.91 to 3.13 Å", "Si": "2 In at 2.70 Å and 7 Sc at 2.79 to 3.28 Å"}, "shortest_distances_of_other_pairs_Å": {"In–In": 3.89, "Si–Si": 3.89}, "lowest_mixture_of_other_formulas": [{"formula": "ScIn", "space_group": "P4/mmm", "share_of_atoms": 0.5, "formation_energy_eV_per_atom": -0.556, "structure_is_from": "the Materials Project"}, {"formula": "ScSi", "space_group": "Cmcm", "share_of_atoms": 0.5, "formation_energy_eV_per_atom": -0.87, "structure_is_from": "the Materials Project"}], "energy_above_that_mixture_meV_per_atom": 106}, "structure": {"cell": {"a": 5.681, "b": 3.886, "c": 8.043, "beta": 107.25}, "sites": [["Sc", "2e", 0.1707, 0.25, 0.4138], ["Sc", "2e", 0.7309, 0.25, 0.9424], ["In", "2e", 0.6085, 0.25, 0.2973], ["Si", "2e", 0.1271, 0.25, 0.7971]], "relaxed_in": "r²SCAN", "before_relaxation": {"source": "a guess, made by putting other elements into a known structure and scaling its cell", "space_group": "P2_1/m", "cell": {"a": 5.602, "b": 3.9, "c": 8.113, "beta": 107.88}, "sites": [["Sc", "2e", 0.1992, 0.25, 0.4263], ["Sc", "2e", 0.7155, 0.25, 0.9338], ["In", "2e", 0.6233, 0.25, 0.2916], ["Si", "2e", 0.1329, 0.25, 0.7911]]}}, "notes_on_the_results": {"notes": ["DFT reaches this structure both by itself and after a learned potential has taken the relaxation's first steps. No distortion of lower symmetry was looked for, except any that an order of spins or orbitals brings, so the crystal may be unstable against one.", "No lower state came from starting with parallel or opposed spins."]}, "run_times": {"relaxation_and_ground_state": ["The learned potential PET-MAD, first guess at the structure, which DFT may not use (8 atoms): 8 s on 4 vCPUs (AMD EPYC).", "r²SCAN single point, 11 runs (8 atoms): from 14 s (200 k-points, light settings) to 69 s (200 k-points, spin-polarised, light settings) on 4 vCPUs (Intel Xeon), summing to 6.0 min.", "r²SCAN single point, 3 runs: from 7 s (8 atoms, 560 k-points) to 25 s (16 atoms, 108 k-points, spin-polarised, light settings) on 16 vCPUs, summing to 42 s.", "r²SCAN relaxation (8 atoms, 240 k-points, 5 steps): 12 s on 16 vCPUs (Intel Xeon).", "r²SCAN relaxation (8 atoms, 96 k-points, 5 steps): 29 s on 4 vCPUs (Intel Xeon).", "r²SCAN single point with band energies (8 atoms, 240 k-points, bands at 374 k-points): 13 s on 16 vCPUs (Intel Xeon).", "Together these used 44 vCPU-minutes."]}}